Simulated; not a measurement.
{"formula": "Ca2Au7Al3", "space_group": "P2/m", "property": "orbital make-up of the electronic states", "method": {"name": "r²SCAN, with Löwdin's projections of the states", "program": "our DFT code", "known_error": "In our tests on 61 crystals, our DFT code and VASP agreed within 0.05 eV on a centre and 1 point on a share nine times in ten, but another choice of orbitals often changes a share by 10 to 60% of itself, and typically moves a centre by 0.1 eV, or by 0.3 for an early metal's d and 0.7 for a metal's p."}, "notes": ["Our DFT code projects the states on free atoms' orbitals, made orthogonal by Löwdin's method, and our own script averages over energy, so counts and shares are approximate.", "A shell's centre is the mean energy of the middle 80% of its filled states, over all its element's atoms, and its marks are the means around their 10% and 90% points. Its count includes its share of the bonds, so a formally empty shell has one too.", "Energies are from the Fermi level, and states are counted down to −12 eV, or −17 for Al 3p. A shell may have gaps between its marks, so its centre is a mean and needn't be a level. Weight in a distant band can pull a mark far out, and the centre too.", "Densities of states are of both spins, and are converged to about 5%, except beside narrow peaks and in dips. Those at the Fermi level are averaged over about 0.1 eV, so beside a steep edge they take in its tail.", "The rest of the states lies in shells that aren't named, such as most elements' outer s, or in no orbital, as between the atoms. Most metals' empty p shells aren't projected on, so their neighbours' counts and shares take in part of that weight.", "The empty d shell of Ca is projected on for the shares, and not for the counts.", "The d shell of Ca is wide enough to take in part of the neighbours' states, so its weight at the Fermi level can be too high.", "These states are calculated without spin–orbit coupling, which would split Au 5d."], "structure": {"cell": {"a": 5.732, "b": 4.444, "c": 9.223, "beta": 90.12}, "sites": [["Ca", "2m", 0.2334, 0, 0.7557], ["Au", "1b", 0, 0.5, 0], ["Au", "1e", 0.5, 0.5, 0], ["Au", "1f", 0, 0.5, 0.5], ["Au", "2m", 0.2559, 0, 0.1012], ["Au", "2m", 0.2902, 0, 0.4108], ["Al", "1h", 0.5, 0.5, 0.5], ["Al", "2n", 0.2355, 0.5, 0.2485]], "relaxed_in": "r²SCAN", "starting_structure": "a calculated one, made by putting other elements into a structure from the Materials Project or the Crystallography Open Database and relaxing it with the learned potential PET-OMat"}, "values": {"filled_shells": {"Au 5d": {"electrons_per_atom": 9.7, "centre_eV": -5.06, "lower_mark_eV": -6.7, "upper_mark_eV": -3.3}, "Al 3p": {"electrons_per_atom": 2.7, "centre_eV": -3.7, "lower_mark_eV": -7.7, "upper_mark_eV": -0.4}}, "states_at_the_fermi_level_per_eV_per_atom": 0.37, "mean_states_per_eV_per_atom_in_ranges_from_the_fermi_level": {"−1.5 to 0 eV": 0.35, "−0.3 to 0 eV": 0.41, "0 to 0.3 eV": 0.36, "0 to 1.5 eV": 0.32}, "shares_at_the_fermi_level_percent": {"Al 3p": 35, "Ca 3d": 16, "Au 5d": 14, "the rest": 34}, "states_at_the_fermi_level_per_eV_per_atom_of_its_element": {"Ca 3d": 0.36, "Au 5d": 0.093, "Al 3p": 0.53}}, "ground_state": {"method": "r²SCAN", "program": "our DFT code", "energy_above_hull_meV_per_atom": 62, "magnetic_order": "none"}, "notes_on_the_results": {"notes": ["Within 1.5 eV of the Fermi level the density of states, per eV and atom and averaged over about 0.1 eV, is highest (0.42) at −0.10 eV. Within 1.5 eV of the Fermi level it is lowest (0.24) at the lower end of that range."]}, "run_times": {"this_property": ["Our DFT code, r²SCAN single point with density of states, 2 runs (12 atoms, 192 k-points, 1,260-point k-mesh for the density of states): 45 s each on 16 vCPUs (AMD EPYC).", "Of these, the runs added for the analysis of the shells (methods run: r²SCAN) used 12 vCPU-minutes.", "Of these, the runs added for the analysis of the Fermi level (methods run: r²SCAN) used 12 vCPU-minutes.", "A calculation may also rest on runs that weren't added for it."]}}